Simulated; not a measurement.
{"formula": "ScCu2Al2", "space_group": "I4/mmm", "property": "plasma frequency and Fermi velocity", "method": {"name": "r²SCAN", "program": "The DFT code and BoltzTraP2 26.3.1", "known_error": "In our tests on 28 metals, its plasma frequencies missed the measured ones by 13% in the median and were mostly too high, most of all in the magnets Fe and FeSn, at 1.7 and 2.6 times the measured."}, "notes": ["BoltzTraP2 interpolated the bands from 302 irreducible k-points. The sums over the Fermi surface are at 300 K, without spin–orbit coupling. The plasma frequency is Drude's, unscreened. All electrons are taken to have one mean free path λ, which isn't calculated. Correlations that make electrons heavier are left out."], "values": {"plasma_frequency_eV": 5.6, "rms_fermi_velocity_1e5_m_per_s": 6.56, "resistivity_times_mean_free_path_1e-16_ohm_m2": 10.7, "lowest_plasma_frequency_eV": 4.86, "highest_plasma_frequency_eV": 5.93, "resistivity_times_mean_free_path_along_best_axis_1e-16_ohm_m2": 9.49, "resistivity_times_mean_free_path_along_worst_axis_1e-16_ohm_m2": 14.5}, "structure": {"cell": {"a": 3.964, "c": 20.26}, "sites": [["Sc", "4e", 0, 0, 0.1261], ["Cu", "4d", 0, 0.5, 0.25], ["Cu", "4e", 0, 0, 0.4314], ["Al", "4c", 0, 0.5, 0], ["Al", "4e", 0, 0, 0.317]], "relaxed_in": "r²SCAN", "starting_structure": "a calculated one from the Alexandria database"}, "ground_state": {"method": "r²SCAN", "program": "dft", "energy_above_hull_meV_per_atom": 96, "magnetic_order": "none"}, "notes_on_the_results": {"notes": ["The plasma frequency is 5.93 eV in the ab plane and 4.86 along c, with a root mean square of 5.60. On their own k-mesh, these sums have 0.44 states per eV and atom at the Fermi level.", "The resistivity times λ is 9.49 × 10⁻¹⁶ Ω m² in the ab plane and 14.5 along c, with a harmonic mean of 10.7."]}, "run_times": {"this_property": ["r²SCAN single point with band energies (10 atoms, 288 k-points, bands at 65 k-points): 15 s on 4 vCPUs (Intel Xeon).", "r²SCAN single point with band energies, 4 runs (10 atoms, 288 k-points): from 8 s (bands at 157 k-points) to 20 s (bands at 320 k-points) on 16 vCPUs (Intel Xeon), summing to 58 s.", "BoltzTraP2, band interpolation and Boltzmann transport, 3 runs (10 atoms, 7 bands): from 5 s (65 irreducible k-points) to 11 s (157 irreducible k-points) on 4 vCPUs (AMD EPYC), summing to 23 s.", "Together these used 18 vCPU-minutes."]}}